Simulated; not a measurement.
{"formula": "La2TiN3", "space_group": "C2/c", "property": "relaxed structure and formation energy", "method": {"name": "r²SCAN", "program": "dft", "known_error": "On compounds other than oxides and halides in our tests, it missed measured formation enthalpies by 0.06 eV per atom and volumes by 1.6% on average. Its competing phases and elements may have used any of our builds. Put on one zero, their energies agreed within 0.13 meV per atom in nine of ten, but about one magnetic run in fifty ended in another state."}, "notes": ["A learned potential took the relaxation's first steps, and DFT finished it. No distortion of lower symmetry was looked for, except any that an order of spins or orbitals brings, so the crystal may be unstable against one.", "The hull is built from a list of measured and predicted phases of these elements, in the same method. Most of those were relaxed by a learned potential and then loosely by DFT, which in a few left the potential's cell as it was.", "In our tests the cohesive energies of 22 transition metals missed by 0.4 eV per atom on average, and a compound carries its elements' errors in proportion.", "The states at the Fermi level are averaged over about 0.1 eV.", "A label such as La1 counts that element's sites, in the structure's order.", "The formation energy is relative to double hcp La, ω-Ti (lower in r²SCAN than its usual form) and N₂ molecules.", "Our list of phases has no other structure of this formula, so none was compared."], "values": {"formation_energy_eV_per_atom": -1.645, "energy_above_hull_meV_per_atom": 23, "cohesive_energy_eV_per_atom": 6.13, "band_gap_eV": 0.0, "states_at_fermi_level_per_eV_per_atom": 0.36, "unenhanced_sommerfeld_coefficient_mJ_per_K2_per_mol_of_atoms": 0.85, "density_g_per_cm3": 6.34, "volume_Å3_per_atom": 16.06, "magnetic_order": "none", "dimensions_of_bonding": 3, "is_polar": false, "nearest_neighbours_Å": {"Ti–N": 1.9, "La–N": 2.56}, "neighbours": {"La1": "7 N (6 at 2.56 to 2.79 and 1 at 3.14 Å), 4 Ti (1 at 3.21, 2 at 3.30 and 1 at 3.42 Å) and 8 La at 3.54 to 4.10 Å", "La2": "7 N at 2.57 to 3.16 Å, 4 Ti at 3.22 to 3.66 Å and 9 La at 3.50 to 4.09 Å", "Ti": "4 N at 1.90 to 2.00 Å, 1 Ti at 3.12 Å and 8 La at 3.21 to 3.66 Å [TiN₄ tetrahedron, angles 99 to 130°]", "N1": "2 Ti at 2.00 Å (103° apart) and 4 La (2 at 2.70 and 2 at 2.71 Å)", "N2": "2 Ti at 1.92 Å (176° apart) and 4 La (2 at 2.79 and 2 at 2.81 Å)", "N3": "1 Ti at 1.97 Å and 5 La at 2.56 to 3.16 Å", "N4": "1 Ti at 1.90 Å and 5 La (4 at 2.58 to 2.73 and 1 at 3.14 Å)"}, "lowest_mixture_of_other_formulas": [{"formula": "LaN", "space_group": "I4mm", "share_of_atoms": 0.667, "formation_energy_eV_per_atom": -1.531, "structure_is_from": "our own calculations"}, {"formula": "TiN", "space_group": "Fm-3m", "share_of_atoms": 0.333, "formation_energy_eV_per_atom": -1.943, "structure_is_from": "the Materials Project"}], "energy_above_that_mixture_meV_per_atom": 23}, "structure": {"cell": {"a": 5.664, "b": 11.15, "c": 12.224, "beta": 93}, "sites": [["La", "8f", 0.2312, 0.1129, 0.4273], ["La", "8f", 0.2281, 0.2009, 0.852], ["Ti", "8f", 0.2204, 0.4975, 0.8319], ["N", "4e", 0, 0.6142, 0.25], ["N", "4e", 0, 0.9966, 0.25], ["N", "8f", 0.1775, 0.3334, 0.3716], ["N", "8f", 0.2159, 0.0973, 0.0408]], "relaxed_in": "r²SCAN", "before_relaxation": {"source": "a calculated one from the Alexandria database", "space_group": "C2/c", "cell": {"a": 5.687, "b": 11.167, "c": 12.24, "beta": 92.99}, "sites": [["La", "8f", 0.2294, 0.1127, 0.4271], ["La", "8f", 0.2288, 0.201, 0.8523], ["Ti", "8f", 0.2194, 0.4977, 0.8319], ["N", "4e", 0, 0.6159, 0.25], ["N", "4e", 0, 0.9952, 0.25], ["N", "8f", 0.1755, 0.3324, 0.3727], ["N", "8f", 0.2138, 0.0978, 0.0407]]}}, "notes_on_the_results": {"notes": ["Through its 7 N, La1 shares a face with 1 La, edges with 8 La and 4 Ti, and corners with 7 La and 1 Ti. Through its 7 N, La2 shares faces with 2 La, edges with 7 La and 3 Ti, and corners with 5 La and 3 Ti. Through its 4 N, Ti shares edges with 7 La, and corners with 4 La and 2 Ti (Ti–N–Ti 103 to 176°).", "The LaN in the mixture lies 12 meV per atom below a measured form, which is in space group Fm-3m (COD 1537959).", "The relaxed crystal is itself among the listed phases, one from Alexandria.", "No lower state came from starting with parallel or opposed spins."]}, "run_times": {"relaxation_and_ground_state": ["The learned potential PET-MAD, first guess at the structure, which DFT may not use (24 atoms): 17 s on 4 vCPUs (AMD EPYC).", "r²SCAN single point, 11 runs: from 22 s (24 atoms, 96 k-points, light settings) to 2.4 min (48 atoms, 48 k-points, spin-polarised, light settings) on 4 vCPUs, summing to 19 min.", "r²SCAN relaxation (24 atoms, 120 k-points, 6 steps): 18 s on 16 vCPUs (AMD EPYC).", "r²SCAN single point with band energies (24 atoms, 147 k-points, bands at 187 k-points): 35 s on 16 vCPUs (AMD EPYC).", "Together these used 89 vCPU-minutes."]}}